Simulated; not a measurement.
{"formula": "Ni9IrGa2", "space_group": "P4/mmm", "property": "electric field gradients and quadrupole couplings", "method": {"name": "r²SCAN", "program": "our DFT code", "known_error": "These runs use our DFT code's usual PAW data, as the ground state did."}, "notes": ["The gradients are for atoms at rest. Vzz is the tensor's principal value of largest size. A coupling is the size of eQVzz/h, for the isotope's tabulated quadrupole moment Q (Stone, IAEA, INDC(NDS)-0833, 2021). A site's number counts its element's sites in the structure's order.", "Spin–orbit coupling is left out, which can move the gradients at and beside Ir. In our tests it moved some heavy elements' by next to nothing, and Bi's in Bi₂Se₃ by over half.", "The gradients are those of the magnetic state, whose order, uneven filling of the orbitals or slight distortion can give a site a gradient or an asymmetry that the structure's symmetry forbids. Where it makes a site's atoms differ, the largest is given. An NQR line leaves out the hyperfine field of that order, which would split it.", "The remaining notes are on the crystal's structure and ground state.", "The magnetic orders were compared without spin–orbit coupling, which is strong on Ir, and can change which is lowest.", "r²SCAN can give a metal moments that are too large, or that the real one lacks, and can choose the wrong order."], "caution": "Some of these results are doubtful; see the notes after them.", "structure": {"cell": {"a": 3.568, "c": 10.627}, "sites": [["Ni", "1a", 0, 0, 0], ["Ni", "2e", 0, 0.5, 0.5], ["Ni", "2g", 0, 0, 0.3343], ["Ni", "4i", 0, 0.5, 0.1687], ["Ir", "1c", 0.5, 0.5, 0], ["Ga", "2h", 0.5, 0.5, 0.3367]], "relaxed_in": "r²SCAN", "starting_structure": "a calculated one from the Alexandria database"}, "values": {"sites": {"Ni1": {"Vzz_1e21_V_per_m2": 0.53, "asymmetry": 0.0, "isotope": "61Ni", "quadrupole_coupling_size_MHz": 2.07, "highest_NQR_line_MHz": 1.04}, "Ni2": {"Vzz_1e21_V_per_m2": -1.9, "asymmetry": 0.38, "isotope": "61Ni", "quadrupole_coupling_size_MHz": 7.43, "highest_NQR_line_MHz": 3.8}, "Ni3": {"Vzz_1e21_V_per_m2": -1.26, "asymmetry": 0.0, "isotope": "61Ni", "quadrupole_coupling_size_MHz": 4.95, "highest_NQR_line_MHz": 2.47}, "Ni4": {"Vzz_1e21_V_per_m2": -0.53, "asymmetry": 0.5, "isotope": "61Ni", "quadrupole_coupling_size_MHz": 2.06, "highest_NQR_line_MHz": 1.07}, "Ir": {"Vzz_1e21_V_per_m2": -2.0, "asymmetry": 0.0, "Vzz_axis": "along c", "isotope": "191Ir", "quadrupole_coupling_size_MHz": 39.5, "highest_NQR_line_MHz": 19.7}, "Ga": {"Vzz_1e21_V_per_m2": 0.02}}}, "ground_state": {"method": "r²SCAN", "program": "our DFT code", "energy_above_hull_meV_per_atom": 17, "magnetic_order": "ferromagnetic"}, "notes_on_the_results": {"notes": ["By Löwdin's projections in our DFT code, Ir's d orbitals hold 8.06 electrons, and dxy + dx²−y² − (dxz + dyz)/2 − dz² is −0.01, with z along the axis of Vzz. These counts move charge from anions to cations, so they compare only between sites with like neighbours, and to about 0.03 electron. A positive imbalance makes Vzz more positive, but uneven p orbitals, which aren't counted, often outweigh it.", "The gradient at Ir is less sure than the known error says.", "The gradient at Ni1, Ni2, Ni3 and Ni4 is less sure than the known error says. In our repeats of gradients over 0.3 × 10²¹ V/m² that passed our other checks, our DFT code's and VASP's sizes differed by over a quarter at 17 of 48 sites of Ni, against 4% of the sites of most other elements.", "At Ni1, Ni2, Ni3, Ni4 and Ga, a coarser mesh of k-points may change the gradient by up to a quarter, or by 0.04 × 10²¹ V/m² where it is small.", "At Ga the asymmetry comes out as 0.00, and 69Ga's coupling and highest NQR line as 0.081 and 0.041 MHz. Only Vzz is given as a value, and it shows only that the gradient is near zero, since in a metal so small a one may be mostly the k-mesh's noise."]}, "run_times": {"this_property": ["Our DFT code, r²SCAN single point with electric field gradients (12 atoms, 1,296 k-points, spin-polarised): 7.2 min on 4 vCPUs (Intel Xeon).", "Our DFT code, r²SCAN single point with electric field gradients on a coarser k-mesh as a check (12 atoms, 726 k-points, spin-polarised): 2.6 min on 4 vCPUs (Intel Xeon).", "Our DFT code, r²SCAN single point (12 atoms, 784 k-points, spin-polarised): 58 s on 16 vCPUs (AMD EPYC).", "Together these used 55 vCPU-minutes."]}}